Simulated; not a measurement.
{"formula": "Cs3K2ScF9", "space_group": "P-3m1", "property": "orbital make-up of the electronic states", "method": {"name": "r²SCAN, with Löwdin's projections of the states", "program": "our DFT code", "known_error": "In our tests on 61 crystals, our DFT code and VASP agreed within 0.05 eV on a centre and 1 point on a share nine times in ten, but another choice of orbitals often changes a share by 10 to 60% of itself, and typically moves a centre by 0.1 eV, or by 0.3 for an early metal's d and 0.7 for a metal's p."}, "notes": ["Our DFT code projects the states on free atoms' orbitals, made orthogonal by Löwdin's method, and our own script averages over energy, so counts and shares are approximate.", "A shell's centre is the mean energy of the middle 80% of its filled states, over all its element's atoms, and its marks are the means around their 10% and 90% points. Its count includes its share of the bonds, so a formally empty shell has one too.", "What a shell has below the lowest energy that is counted, as in the 2s bands of N, O and F, is left out, so its count can be short.", "Energies are from the Fermi level, and states are counted down to −12 eV, or −17 for Cs 5p and K 3p. A shell may have gaps between its marks, so its centre is a mean and needn't be a level. Weight in a distant band can pull a mark far out, and the centre too.", "Densities of states are of both spins, and are converged to about 5%, except beside narrow peaks and in dips. Those at the Fermi level are averaged over about 0.1 eV, so beside a steep edge they take in its tail.", "The empty d shells of Cs and K aren't projected on, though those of Ca, Sr and Ba are. So the other atoms' figures take in part of that weight, and can read up to about a fifth higher than they would beside one of those three.", "The rest of the states lies in shells that aren't named, such as most elements' outer s, or in no orbital, as between the atoms. Most metals' empty p shells aren't projected on, so their neighbours' counts and shares take in part of that weight.", "The d shell of Sc is wide enough to take in part of the neighbours' states, so its weight in the filled states and at the Fermi level can be too high.", "These states are calculated without spin–orbit coupling, which would split Cs 5p.", "The remaining notes are on the crystal's structure and ground state.", "r²SCAN can give a metal moments that are too large, or that the real one lacks, and can choose the wrong order."], "caution": "The crystal's structure or ground state is in some doubt; see the notes after the results.", "structure": {"cell": {"a": 6.527, "c": 8.407}, "sites": [["Cs", "1a", 0, 0, 0], ["Cs", "2d", "1/3", "2/3", 0.3283], ["K", "2d", "1/3", "2/3", 0.7974], ["Sc", "1b", 0, 0, 0.5], ["F", "3e", 0.5, 0, 0], ["F", "6i", 0.1457, 0.8543, 0.6384]], "relaxed_in": "r²SCAN", "starting_structure": "a calculated one from the Alexandria database"}, "values": {"filled_shells": {"Cs 5p": {"electrons_per_atom": 5.9, "centre_eV": -4.83, "lower_mark_eV": -5.0, "upper_mark_eV": -4.4}, "K 3p": {"electrons_per_atom": 6.0, "centre_eV": -9.16, "lower_mark_eV": -9.2, "upper_mark_eV": -9.1}, "Sc 3d": {"electrons_per_atom": 1.1, "centre_eV": -1.63, "lower_mark_eV": -2.2, "upper_mark_eV": -1.4}, "F 2p": {"electrons_per_atom": 5.7, "centre_eV": -0.97, "lower_mark_eV": -1.8, "upper_mark_eV": -0.3}}, "states_at_the_fermi_level_per_eV_per_atom": 0.43, "mean_states_per_eV_per_atom_in_ranges_from_the_fermi_level": {"−1.5 to 0 eV": 1.83, "−0.3 to 0 eV": 0.76, "0 to 0.3 eV": 0.21, "0 to 1.5 eV": 0.042}, "shares_at_the_fermi_level_percent": {"F 2p": 99, "the rest": 1}, "states_at_the_fermi_level_per_eV_per_atom_of_its_element": {"Sc 3d": 0.001, "F 2p": 0.71}}, "ground_state": {"method": "r²SCAN", "program": "our DFT code", "energy_above_hull_meV_per_atom": 61, "magnetic_order": "ferromagnetic", "kind_of_order_is_decided_in_this_method": false}, "notes_on_the_results": {"notes": ["Within 1.5 eV of the Fermi level the density of states, per eV and atom and averaged over about 0.1 eV, is highest (3.51) at −0.70 eV. It stays above half of that from −1.03 to −0.28 eV. Within 1.5 eV of the Fermi level it is lowest (0.000) at the upper end of that range.", "The remaining notes are on the crystal's structure and ground state.", "The magnetic order is undecided, since the lowest states are too close to rank with confidence.", "The ground state's Fermi level lies less than 0.1 eV below a gap of about 7.4 eV, with 1 hole between them for every 15 atoms. The crystal's carriers and moments are those of holes in its anions' p bands. A functional without exact exchange spreads such holes too far, and so can a hybrid on the same symmetric structure. A real crystal would probably trap them, on single anions or in bonds between two, and not be a magnetic metal."]}, "run_times": {"this_property": ["Our DFT code, r²SCAN single point with density of states (15 atoms, 245 k-points, 1,152-point k-mesh for the density of states, spin-polarised): 84 s on 16 vCPUs (Intel Xeon)."]}}